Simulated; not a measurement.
{"series": "ZrO2 with 2n La on cation sites and n anion vacancies, in a cell of 32 formula units, as a (001) film at +2% strain", "what_changes": "the number n", "about": "These values are gathered from the members' own records, and the series may have further members that aren't given here. A pair of members is compared in the methods that have both. The methods disagree on it if two put it in opposite orders, each by more than any stated margin, and it's otherwise too close to tell if one is within that margin. Signs are counted likewise. A percentage is null where the mean size is within the margin. Agreement between methods doesn't show that they're right.", "quantities": [{"quantity": "the monoclinic (P2₁/c) phase's energy over that of the polar phase in the film's named orientation, in meV per formula unit", "methods_and_checks": ["DFT, from structures that the learned potential PET-MAD proposed. Each semilocal functional has its own relaxations, and any other method is a single point on those of r²SCAN+rVV10. A film is a bulk cell, strained from its own composition's stress-free polar phase. This phase takes its lowest orientation on that plane in r²SCAN+rVV10, while the polar one that it's set against isn't turned. The other methods mostly keep that orientation, which needn't be their lowest. The nearest checks against measurements follow, for r²SCAN+rVV10. The tetragonal phase's energy over the monoclinic's at 0 K, against the heats of that change in hot HfO2 and ZrO2: 28% too high on 2 values (mark 30%); the change is 98% off. This missed our marks. Whether the dopants with which one lab found a high remanent polarisation (Y, La, Sr, Ba, Nd, Sm and Er) favour polar over monoclinic HfO2, at 6.25%, more than those with a low one (Al, Ga, In, Mg, Co and Ni): 42 of 42 pairs go the right way. This met our marks. The order within either group wasn't tested. Which way HfO2's phases move with more Y, Sr, Ba, Mg or Ce, against experiment: 5 of 6 go the right way. This met our marks. The wrong one is Mg's."], "members": [{"member": "n = 0 (Zr32O64)", "r²SCAN+rVV10": -64.8, "r²SCAN": -81.5, "PBEsol": -83.5, "LDA": -71.6, "HSE06": -100.4, "RPA@r²SCAN": -81.3}, {"member": "n = 1 (Zr30La2O63)", "r²SCAN+rVV10": -34.1, "r²SCAN": -49.6, "PBEsol": -52.0, "LDA": -40.0, "HSE06": -66.8}, {"member": "n = 2 (Zr28La4O62)", "note": "Its own record lists a doubt. The cell that is listed as the polar phase is strongly distorted, and lies 42% of the way to the tetragonal phase.", "r²SCAN": -37.1, "PBEsol": -35.4, "LDA": -18.0, "HSE06": -50.6}]}, {"quantity": "the tetragonal (P4₂/nmc) phase's energy over that of the polar phase in the film's named orientation, in meV per formula unit", "methods_and_checks": ["DFT, from structures that the learned potential PET-MAD proposed. Each semilocal functional has its own relaxations, and any other method is a single point on those of r²SCAN+rVV10. A film is a bulk cell, strained from its own composition's stress-free polar phase. This phase takes its lowest orientation on that plane in r²SCAN+rVV10, while the polar one that it's set against isn't turned. The other methods mostly keep that orientation, which needn't be their lowest. The nearest checks against measurements follow, for r²SCAN+rVV10. The tetragonal phase's energy over the monoclinic's at 0 K, against the heats of that change in hot HfO2 and ZrO2: 28% too high on 2 values (mark 30%); the change is 98% off. This missed our marks. Whether the dopants with which one lab found a high remanent polarisation (Y, La, Sr, Ba, Nd, Sm and Er) favour polar over monoclinic HfO2, at 6.25%, more than those with a low one (Al, Ga, In, Mg, Co and Ni): 42 of 42 pairs go the right way. This met our marks. The order within either group wasn't tested. Which way HfO2's phases move with more Y, Sr, Ba, Mg or Ce, against experiment: 5 of 6 go the right way. This met our marks. The wrong one is Mg's."], "members": [{"member": "n = 0 (Zr32O64)", "note": "Its own record lists a doubt. The cell that is listed as tetragonal is so only on average. It has distorted with the cell's own period, and only 0% of the Hf and Zr that could have eight bonds keep them. An undistorted tetragonal phase would lie higher. In PBEsol, the tetragonal phase distorted past our own limits for counting it as that phase. The single point of the tetragonal phase gave no value in RPA.", "r²SCAN+rVV10": -13.9, "r²SCAN": -30.3, "LDA": -19.2, "HSE06": -47.5}, {"member": "n = 1 (Zr30La2O63)", "note": "No value, as the tetragonal phase distorted past our own limits for counting it as that phase."}, {"member": "n = 2 (Zr28La4O62)", "note": "Its own record lists a doubt. The cell that is listed as the polar phase is strongly distorted, and lies 42% of the way to the tetragonal phase. The cell that is listed as tetragonal is so only on average. It has distorted with the cell's own period, and only 29% of the Hf and Zr that could have eight bonds keep them. An undistorted tetragonal phase would lie higher.", "r²SCAN": -28.8, "PBEsol": -28.9, "LDA": -33.3, "HSE06": -28.2}]}, {"quantity": "the best-oriented polar phase's energy over that of the polar phase in the film's named orientation, in meV per formula unit", "methods_and_checks": ["DFT, from structures that the learned potential PET-MAD proposed. Each semilocal functional has its own relaxations, and any other method is a single point on those of r²SCAN+rVV10. A film is a bulk cell, strained from its own composition's stress-free polar phase. This phase takes its lowest orientation on that plane in r²SCAN+rVV10, while the polar one that it's set against isn't turned. The other methods mostly keep that orientation, which needn't be their lowest. The nearest checks against measurements follow, for r²SCAN+rVV10. The tetragonal phase's energy over the monoclinic's at 0 K, against the heats of that change in hot HfO2 and ZrO2: 28% too high on 2 values (mark 30%); the change is 98% off. This missed our marks. Whether the dopants with which one lab found a high remanent polarisation (Y, La, Sr, Ba, Nd, Sm and Er) favour polar over monoclinic HfO2, at 6.25%, more than those with a low one (Al, Ga, In, Mg, Co and Ni): 42 of 42 pairs go the right way. This met our marks. The order within either group wasn't tested. Which way HfO2's phases move with more Y, Sr, Ba, Mg or Ce, against experiment: 5 of 6 go the right way. This met our marks. The wrong one is Mg's."], "members": [{"member": "n = 0 (Zr32O64)", "r²SCAN+rVV10": -11.3, "r²SCAN": -11.4, "PBEsol": -10.3, "LDA": -9.6, "HSE06": -12.4, "RPA@r²SCAN": -14.8}, {"member": "n = 1 (Zr30La2O63)", "r²SCAN+rVV10": -14.1, "r²SCAN": -13.8, "PBEsol": -13.1, "LDA": -13.3, "HSE06": -14.4}, {"member": "n = 2 (Zr28La4O62)", "note": "Its own record lists a doubt. The cell that is listed as the polar phase is strongly distorted, and lies 42% of the way to the tetragonal phase. The cell that is listed as the best-oriented polar phase is strongly distorted, and lies 37% of the way to the tetragonal phase.", "r²SCAN": -15.8, "PBEsol": -14.9, "LDA": -14.9, "HSE06": -16.7}]}, {"quantity": "the polar phase's gap, in eV", "methods_and_checks": ["DFT, from structures that the learned potential PET-MAD proposed. Each semilocal functional has its own relaxations, and any other method is a single point on those of r²SCAN+rVV10. A film is a bulk cell, strained from its own composition's stress-free polar phase. The gap counts a defect's level. The nearest checks against measurements follow. The HSE06 gap, against a film of Hf0.5Zr0.5O2: 6% too high on 1 value (mark 10%). This met our marks."], "members": [{"member": "n = 0 (Zr32O64)", "r²SCAN+rVV10": 4.4, "r²SCAN": 4.44, "PBEsol": 3.88, "LDA": 3.87, "HSE06": 5.52, "G₀W₀@r²SCAN": 5.74}, {"member": "n = 1 (Zr30La2O63)", "r²SCAN+rVV10": 3.79, "r²SCAN": 3.84, "PBEsol": 3.36, "LDA": 3.32, "HSE06": 4.85}, {"member": "n = 2 (Zr28La4O62)", "note": "Its own record lists a doubt. The cell that is listed as the polar phase is strongly distorted, and lies 42% of the way to the tetragonal phase.", "r²SCAN+rVV10": 4.1, "r²SCAN": 4.17, "PBEsol": 3.64, "LDA": 3.58, "HSE06": 5.21}], "agreement": {"margin": 0.03, "all methods": {"on_each_member's_sign": {"agree": 3, "disagree": 0}, "on_each_pair's_order": {"agree": 3, "disagree": 0}}, "r²SCAN against r²SCAN+rVV10": {"on_each_member's_sign": {"agree": 3, "disagree": 0}, "on_each_pair's_order": {"agree": 3, "disagree": 0}, "mean_difference": 0.0533, "mean_absolute_difference_as_percent_of_the_mean_size": 1.3, "mean_absolute_difference_in_changes_between_members_as_percent_of_their_mean_size": 4.9}, "PBEsol against r²SCAN+rVV10": {"on_each_member's_sign": {"agree": 3, "disagree": 0}, "on_each_pair's_order": {"agree": 3, "disagree": 0}, "mean_difference": -0.47, "mean_absolute_difference_as_percent_of_the_mean_size": 11.5, "mean_absolute_difference_in_changes_between_members_as_percent_of_their_mean_size": 14.8}, "LDA against r²SCAN+rVV10": {"on_each_member's_sign": {"agree": 3, "disagree": 0}, "on_each_pair's_order": {"agree": 3, "disagree": 0}, "mean_difference": -0.507, "mean_absolute_difference_as_percent_of_the_mean_size": 12.4, "mean_absolute_difference_in_changes_between_members_as_percent_of_their_mean_size": 9.8}, "HSE06 against r²SCAN+rVV10": {"on_each_member's_sign": {"agree": 3, "disagree": 0}, "on_each_pair's_order": {"agree": 3, "disagree": 0}, "mean_difference": 1.1, "mean_absolute_difference_as_percent_of_the_mean_size": 26.8, "mean_absolute_difference_in_changes_between_members_as_percent_of_their_mean_size": 9.8}}}, {"quantity": "the barrier to uniform reversal by the tetragonal structure, in meV per formula unit", "methods_and_checks": ["DFT, from structures that the learned potential PET-MAD proposed. Each semilocal functional has its own relaxations, and any other method is a single point on those of r²SCAN+rVV10. A film is a bulk cell, strained from its own composition's stress-free polar phase. A barrier is its top over the starting state, so it leaves out the larger climb from any lower structure on the way. Barriers have no measured values. The nearest checks against measurements follow, for r²SCAN+rVV10. The steepest slope of a uniform reversal's energy against its polarisation, on the route where it's least, against the coercive fields along c of (111) HfO2 films with Ce, Y or Zr: 7.7 times as large on 5 values (mark 50%). This missed our marks. Films switch by nuclei and moving walls."], "members": [{"member": "n = 0 (Zr32O64)", "note": "Its own record lists a doubt. In r²SCAN the band by the tetragonal structure falls into another phase, and has its top between two forms of that, so its top (31.4 meV per formula unit) isn't counted as this route's barrier. In PBEsol the band by the tetragonal structure falls into another phase, and has its top between two forms of that, so its top (40.5 meV per formula unit) isn't counted as this route's barrier.", "r²SCAN+rVV10": 40.3, "LDA": 45.2, "HSE06": 41.1, "RPA@r²SCAN": 47.7}, {"member": "n = 1 (Zr30La2O63)", "note": "Its own record lists a doubt. In r²SCAN, the reversed state of the route by the tetragonal structure relaxed to a structure nearer to the monoclinic phase. The structure found as the top of the route by the tetragonal structure lies no higher than an end of its path in HSE06 (27.8 meV per formula unit), so it's no top there, and isn't given as a barrier.", "r²SCAN+rVV10": 36.4, "PBEsol": 35.1, "LDA": 42.4}, {"member": "n = 2 (Zr28La4O62)", "note": "No value, as the reversed state relaxed to a structure nearer to the tetragonal phase."}], "agreement": {"margin": 2.0, "all methods": {"on_each_member's_sign": {"agree": 2, "disagree": 0}, "on_each_pair's_order": {"agree": 1, "disagree": 0}}, "LDA against r²SCAN+rVV10": {"on_each_member's_sign": {"agree": 2, "disagree": 0}, "on_each_pair's_order": {"agree": 1, "disagree": 0}, "mean_difference": 5.45, "mean_absolute_difference_as_percent_of_the_mean_size": 14.2, "mean_absolute_difference_in_changes_between_members_as_percent_of_their_mean_size": 28.2}}}, {"quantity": "the barrier to uniform reversal across the cation planes, in meV per formula unit", "methods_and_checks": ["DFT, from structures that the learned potential PET-MAD proposed. Each semilocal functional has its own relaxations, and any other method is a single point on those of r²SCAN+rVV10. A film is a bulk cell, strained from its own composition's stress-free polar phase. A barrier is its top over the starting state, so it leaves out the larger climb from any lower structure on the way. Barriers have no measured values. The nearest checks against measurements follow, for r²SCAN+rVV10. The steepest slope of a uniform reversal's energy against its polarisation, on the route where it's least, against the coercive fields along c of (111) HfO2 films with Ce, Y or Zr: 7.7 times as large on 5 values (mark 50%). This missed our marks. Films switch by nuclei and moving walls."], "members": [{"member": "n = 0 (Zr32O64)", "r²SCAN+rVV10": 137.0, "r²SCAN": 157.2, "PBEsol": 140.4, "LDA": 126.2, "HSE06": 180.5, "RPA@r²SCAN": 146.0}, {"member": "n = 1 (Zr30La2O63)", "r²SCAN+rVV10": 134.6, "r²SCAN": 152.1, "PBEsol": 135.9, "LDA": 125.0, "HSE06": 172.4}, {"member": "n = 2 (Zr28La4O62)", "note": "No value, as the reversed state relaxed to a structure nearer to the tetragonal phase."}], "agreement": {"margin": 2.0, "all methods": {"on_each_member's_sign": {"agree": 2, "disagree": 0}, "on_each_pair's_order": {"agree": 0, "disagree": 0, "too_close_to_tell": 1}}, "r²SCAN against r²SCAN+rVV10": {"on_each_member's_sign": {"agree": 2, "disagree": 0}, "on_each_pair's_order": {"agree": 1, "disagree": 0}, "mean_difference": 18.8, "mean_absolute_difference_as_percent_of_the_mean_size": 13.9, "mean_absolute_difference_in_changes_between_members_as_percent_of_their_mean_size": 112.5}, "PBEsol against r²SCAN+rVV10": {"on_each_member's_sign": {"agree": 2, "disagree": 0}, "on_each_pair's_order": {"agree": 1, "disagree": 0}, "mean_difference": 2.35, "mean_absolute_difference_as_percent_of_the_mean_size": 1.7, "mean_absolute_difference_in_changes_between_members_as_percent_of_their_mean_size": 87.5}, "LDA against r²SCAN+rVV10": {"on_each_member's_sign": {"agree": 2, "disagree": 0}, "on_each_pair's_order": {"agree": 0, "disagree": 0, "too_close_to_tell": 1}, "mean_difference": -10.2, "mean_absolute_difference_as_percent_of_the_mean_size": 7.5, "mean_absolute_difference_in_changes_between_members_as_percent_of_their_mean_size": 50.0}, "HSE06 against r²SCAN+rVV10": {"on_each_member's_sign": {"agree": 2, "disagree": 0}, "on_each_pair's_order": {"agree": 1, "disagree": 0}, "mean_difference": 40.7, "mean_absolute_difference_as_percent_of_the_mean_size": 29.9, "mean_absolute_difference_in_changes_between_members_as_percent_of_their_mean_size": 237.5}}}, {"quantity": "the polarisation that reverses by the tetragonal structure, in μC/cm²", "methods_and_checks": ["DFT, from structures that the learned potential PET-MAD proposed. Each semilocal functional has its own relaxations, and any other method is a single point on those of r²SCAN+rVV10. A film is a bulk cell, strained from its own composition's stress-free polar phase. The nearest checks against measurements follow, for r²SCAN+rVV10. The polarisation by the tetragonal route, against spontaneous ones inferred from Y-doped HfO2 films: 12% off on 3 values (mark 20%). This met our marks. That polarisation, against √3 times the remanent one of (111) HfO2 films with Ce, Y or Zr: 2.1 times as large on 5 values (mark 20%); the changes are 46% off; 2 of 2 go the right way. This missed our marks. A remanent value counts only the part of a film that is polar and switches."], "members": [{"member": "n = 0 (Zr32O64)", "r²SCAN+rVV10": 45.5, "r²SCAN": 42.7, "PBEsol": 46.5, "LDA": 50.2}, {"member": "n = 1 (Zr30La2O63)", "note": "Its own record lists a doubt. In r²SCAN, the reversed state of the route by the tetragonal structure relaxed to a structure nearer to the monoclinic phase.", "r²SCAN+rVV10": 35.3, "PBEsol": 37.8, "LDA": 42.5}, {"member": "n = 2 (Zr28La4O62)", "note": "No value, as the reversed state relaxed to a structure nearer to the tetragonal phase."}], "agreement": {"margin": 0.3, "all methods": {"on_each_member's_sign": {"agree": 2, "disagree": 0}, "on_each_pair's_order": {"agree": 1, "disagree": 0}}, "PBEsol against r²SCAN+rVV10": {"on_each_member's_sign": {"agree": 2, "disagree": 0}, "on_each_pair's_order": {"agree": 1, "disagree": 0}, "mean_difference": 1.75, "mean_absolute_difference_as_percent_of_the_mean_size": 4.3, "mean_absolute_difference_in_changes_between_members_as_percent_of_their_mean_size": 14.7}, "LDA against r²SCAN+rVV10": {"on_each_member's_sign": {"agree": 2, "disagree": 0}, "on_each_pair's_order": {"agree": 1, "disagree": 0}, "mean_difference": 5.95, "mean_absolute_difference_as_percent_of_the_mean_size": 14.7, "mean_absolute_difference_in_changes_between_members_as_percent_of_their_mean_size": 24.5}}}, {"quantity": "the polarisation that reverses across the cation planes, in μC/cm²", "methods_and_checks": ["DFT, from structures that the learned potential PET-MAD proposed. Each semilocal functional has its own relaxations, and any other method is a single point on those of r²SCAN+rVV10. A film is a bulk cell, strained from its own composition's stress-free polar phase. The nearest checks against measurements follow, for r²SCAN+rVV10. The polarisation by the tetragonal route, against spontaneous ones inferred from Y-doped HfO2 films: 12% off on 3 values (mark 20%). This met our marks. That polarisation, against √3 times the remanent one of (111) HfO2 films with Ce, Y or Zr: 2.1 times as large on 5 values (mark 20%); the changes are 46% off; 2 of 2 go the right way. This missed our marks. A remanent value counts only the part of a film that is polar and switches."], "members": [{"member": "n = 0 (Zr32O64)", "r²SCAN+rVV10": 70.0, "r²SCAN": 72.2, "PBEsol": 69.5, "LDA": 67.5}, {"member": "n = 1 (Zr30La2O63)", "r²SCAN+rVV10": 68.9, "r²SCAN": 71.4, "PBEsol": 68.9, "LDA": 67.0}, {"member": "n = 2 (Zr28La4O62)", "note": "No value, as the reversed state relaxed to a structure nearer to the tetragonal phase."}], "agreement": {"margin": 0.3, "all methods": {"on_each_member's_sign": {"agree": 2, "disagree": 0}, "on_each_pair's_order": {"agree": 1, "disagree": 0}}, "r²SCAN against r²SCAN+rVV10": {"on_each_member's_sign": {"agree": 2, "disagree": 0}, "on_each_pair's_order": {"agree": 1, "disagree": 0}, "mean_difference": 2.35, "mean_absolute_difference_as_percent_of_the_mean_size": 3.4, "mean_absolute_difference_in_changes_between_members_as_percent_of_their_mean_size": 27.3}, "PBEsol against r²SCAN+rVV10": {"on_each_member's_sign": {"agree": 2, "disagree": 0}, "on_each_pair's_order": {"agree": 1, "disagree": 0}, "mean_difference": -0.25, "mean_absolute_difference_as_percent_of_the_mean_size": 0.4, "mean_absolute_difference_in_changes_between_members_as_percent_of_their_mean_size": 45.5}, "LDA against r²SCAN+rVV10": {"on_each_member's_sign": {"agree": 2, "disagree": 0}, "on_each_pair's_order": {"agree": 1, "disagree": 0}, "mean_difference": -2.2, "mean_absolute_difference_as_percent_of_the_mean_size": 3.2, "mean_absolute_difference_in_changes_between_members_as_percent_of_their_mean_size": 54.5}}}]}